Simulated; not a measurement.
{"formula": "NaSbS2", "space_group": "C2/c", "property": "the gap and the moments in a hybrid functional", "method": {"name": "a hybrid functional, starting from the crystal as relaxed in r²SCAN", "program": "dft", "settings": {"hybrid": "r2SCAN0"}, "run_in": "r²SCAN0", "as_run": ["The DFT code calculated the crystal as relaxed in r²SCAN, with no atom moved, in r²SCAN0, which has 25% exact exchange at every range, with the rest of exchange and correlation from r²SCAN."], "in_general": "Bands and any moments are made self-consistent in the hybrid from the ground state's magnetic order, with atoms held and without spin–orbit coupling. The less a crystal screens, the more exact exchange it needs. In our tests against 125 nonmagnetic solids' measured gaps, HSE06 was mostly nearer where PBE0 gave under 5 eV, which averaged 0.5 too wide. PBE0 was nearer above. Beyond 6.5 eV both fell short. The DFT code gives the levels and the moments, and our own scripts find the band edges among them.", "caveats": ["It was published in P-1, but has C2/c within 0.1 Å."]}, "notes": ["The DFT code calculated the crystal as relaxed in r²SCAN, with no atom moved, in r²SCAN0, which has 25% exact exchange at every range, with the rest of exchange and correlation from r²SCAN."], "structure": {"cell": {"a": 8.285, "b": 8.328, "c": 6.863, "beta": 124.58}, "sites": [["Na", "4e", 0, 0.1343, 0.25], ["Sb", "4e", 0, 0.6015, 0.25], ["S", "8f", 0.2213, 0.4114, 0.2407]], "relaxed_in": "r²SCAN", "starting_structure": "a measured one from the Crystallography Open Database"}, "values": {"band_gap_by_r²SCAN0_in_eV": 2.35}, "notes_on_the_results": {"notes": ["Band gap (r²SCAN0): 2.35 eV, direct, at the zone-boundary point k = (0, 1, 0). The conduction bands are as low at a point near k = (0.95, 0, −0.56), to within 0.01 eV. r²SCAN's own gap is 1.20 eV, and its least direct gap is 1.25 eV. Here k is in the reciprocal axes of the conventional cell."]}, "run_times": {"this_calculation": ["r²SCAN0 single point with band energies (8 atoms, 100 k-points, bands at 5 k-points): 35 s on 16 vCPUs (AMD EPYC)."]}}